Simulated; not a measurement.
{"step": "SiH2Br2* → SiHBr2* + H*", "face": "Mo(110)", "about": "Part of a network of reactions for the thermal atomic layer deposition of Mo on itself. The slab was cut from the crystal at rev-vdW-DF2's lattice (a = 3.149 Å), and is 6.7 Å thick, with its lowest 50% of atoms held. In rev-vdW-DF2's tests of this slab with Cl, CO and an adatom, a finer k-mesh than the energies' moved an energy of adsorption by up to 0.03 eV (1.5%), a wider cell (where the site was the same) by 0.02 eV (0.8%), and more held layers by 0.02 eV (0.9%), where the percentages are of those energies' mean size. ", "method": "Plane-wave PAW DFT in our DFT code. rev-vdW-DF2 made the structures and vibrations, from starts that learned potentials proposed, and r²SCAN+rVV10, optB88-vdW and RPBE are single points on those structures. optB88-vdW is close kin to rev-vdW-DF2, so their agreement shows little, and RPBE has no dispersion, so it binds large fragments too weakly. A star marks what is adsorbed. Each fragment is alone in its cell on a clean face, where a film that grows is crowded and rough. Energies are electronic, with no zero-point energy unless they say so. The slab is Mo64, with its lowest 32 atoms held, in a cell of 1.12 nm² by 25 Å, with a dipole correction. Its k-mesh is 2×2 shifted for structures and 3×3 for energies, which are extrapolated from a Gaussian smearing of 0.2 eV. Each energy had a search for lower electronic states. rev-vdW-DF2's also tested for a magnet, and the other methods have spin only where it found one. Wavenumbers are with the slab held still, so by the reduced mass the stretch of a bond to one of its atoms is too low, by up to about half where that atom is much the lighter. Reactants and products are each at their lowest found, and apart, from runs that aren't among those timed here. For a metal complex that any cycle doses, a whole silane, H2, O2, O3 and N2O, that is only among the forms in which it lands from the gas. Free molecules and solids were relaxed in rev-vdW-DF2 too, in cells and meshes of their own, and each method has one cutoff for them and the slab. Atoms count as bonded within 1.22 times the sum of their covalent radii plus 0.1 Å, and hollows of different stacking aren't told apart.", "search": "The learned potential PET-MAD began 18 scans and 40 guesses with the bonds half made, and refined the lowest, which it also tried at 24 other places. Another learned potential climbed from 32 copies of the lowest tops. A second search began from a low pose of SiH2Br2* that DFT had relaxed. DFT tried 2 of the lowest paths, and a lower one may exist. Moves between sites and conformers are taken to be faster than the step. One calculator jumped between all these structures, which is the likely cause of any warning on its trajectory's energy.", "known_errors": ["Against 15 barriers of small molecules on Ru, Rh, Ir and NiAl, derived from measurements (three are those of functionals that match molecular beams, one of them RPBE), the mean absolute error was 0.41 eV (46% of the mean size) in rev-vdW-DF2, 0.50 (55%) in r²SCAN+rVV10, 0.35 (39%) in optB88-vdW and 0.16 (18%) in RPBE. On average rev-vdW-DF2 put the 7 from the gas 0.56 eV (77%) too low, the 5 splittings on the surface 0.29 eV (31%) too low and the 3 recombinations 0.28 eV (22%) too high. In rev-vdW-DF2, 29 differences between them of over 0.2 eV (0.87 on average) were 58% off, and 86% had the right sign. So rev-vdW-DF2 missed our pass mark (0.2 eV and 25%, with differences under 50% off and 85% right in sign). RPBE met it. Trends between faces are barely tested. No measured case had a halogen, a precursor or a large ligand, or was on Mo or a silicide.", "A random 162 steps were searched again on PET-MAD alone, about three times as hard and from another seed. In rev-vdW-DF2 its top was over 0.1 eV lower (about 14% of a typical barrier) in 24, and that much higher in 11. Only 10 of the lower ones were converged saddles that lead to the products, and those were at most 0.5 eV lower.", "As a test of the program alone, VASP made r²SCAN+rVV10 single points on the same structures for 1099 steps of smaller fragments without spin. Its barriers differed from our DFT code's by a mean 0.004 eV (0.6% of their mean size), and by at most 0.03."], "outcome": "The top is a saddle that was converged on DFT's forces, with a negative curvature along its mode. DFT relaxations from its two sides gave the structures before and after it. Those could stop at 0.05 eV/Å, so either may be a shelf and no true minimum. The saddle's mode hardly changes the reacting Si–H distance, so it's mainly another motion, such as a turn, a slide or an approach to the slab.", "top_above_the_reactants_eV": {"rev-vdW-DF2": 0.08, "r²SCAN+rVV10": 0.17, "optB88-vdW": 0.09, "RPBE": 0.19, "range": "0.11 eV, 83% of their mean size (0.09 eV without RPBE)"}, "top_above_the_free_molecule_eV": {"rev-vdW-DF2": -2.64, "r²SCAN+rVV10": -2.86, "optB88-vdW": -2.49, "RPBE": -1.46, "range": "1.40 eV, 59% of their mean size (0.37 eV without RPBE)", "signs": "agree"}, "reaction_energy_eV": {"rev-vdW-DF2": -0.03, "r²SCAN+rVV10": -0.05, "optB88-vdW": -0.04, "RPBE": 0.0, "range": "0.05 eV, of values near zero (0.02 eV without RPBE)", "signs": "too near zero to tell"}, "rates": {"about": "By transition-state theory, at kT/h over the highest in free energy of the top and the two sides, with no tunnelling, diffusion or count of equivalent paths. Where two fragments meet, a constant is per site, and is to be multiplied by both coverages. The adsorbate's atoms vibrate harmonically on a rigid slab, with imaginary modes and those under 50 cm⁻¹ raised to that, which understates the entropy of what is loosely bound.", "°C": [200, 300, 400], "forward": {"rev-vdW-DF2_zero_point_change_to_the_top_eV": -0.05, "rev-vdW-DF2_prefactor_over_the_top_at_300_°C_per_s": "4.3e+12", "log10_rate_constant_per_s": {"rev-vdW-DF2": [12.3, 12.4, 12.5], "r²SCAN+rVV10": [11.3, 11.6, 11.8], "optB88-vdW": [12.2, 12.3, 12.4], "RPBE": [11.2, 11.4, 11.7], "range": [1.1, 1.0, 0.8], "range_without_RPBE": [1.0, 0.8, 0.7]}}, "backward": {"rev-vdW-DF2_zero_point_change_to_the_top_eV": -0.03, "rev-vdW-DF2_prefactor_over_the_top_at_300_°C_per_s": "4.2e+12", "log10_rate_constant_per_s": {"rev-vdW-DF2": [11.7, 11.9, 12.0], "r²SCAN+rVV10": [10.5, 10.9, 11.2], "optB88-vdW": [11.5, 11.8, 11.9], "RPBE": [10.9, 11.2, 11.4], "range": [1.2, 1.0, 0.8], "range_without_RPBE": [1.2, 1.0, 0.8]}}, "from_the_gas": {"about": "Of an ideal gas that is trapped at every collision, and then either leaves or takes this step, on 15 sites a nm².", "collisions_per_site_and_s_at_10_Pa": [5900.0, 5300.0, 4900.0], "log10_chance_per_collision": {"rev-vdW-DF2": [0.0, 0.0, 0.0], "r²SCAN+rVV10": [0.0, 0.0, 0.0], "optB88-vdW": [0.0, 0.0, 0.0], "RPBE": [0.0, 0.0, 0.0], "range": [0.0, 0.0, 0.0], "range_without_RPBE": [0.0, 0.0, 0.0]}}}, "in_rev-vdW-DF2": {"apart": {"SiH2Br2*": "Br to 1 Mo (×2); Si to 4 Mo; H to 1 Mo (×2)", "SiHBr2*": "Br to 1 Mo (×2); Si to 3 Mo; H to 1 Mo", "H*": "H to 3 Mo"}, "along_the_path": {"before": {"eV_against_the_top_on_the_structures_mesh": -0.08, "parting_Si2–H3_Å": 1.71, "bonded": "Br to 1 Mo (×2); Si to 4 Mo; H to 1 Mo (×2)"}, "top": {"eV_against_the_top_on_the_structures_mesh": 0.0, "parting_Si2–H3_Å": 1.67, "bonded": "Br to 1 Mo (×2); Si to 4 Mo; H to 1 Mo (×2)"}, "after": {"eV_against_the_top_on_the_structures_mesh": -3.23, "parting_Si2–H3_Å": 3.38, "bonded": "Br to 3 Mo (×2); Si to 4 Mo; H to 3 Mo (×2)"}}, "at_the_top": {"bonds_to_the_slab_Å": {"Br1–Mo(s)": [2.63], "Si2–Mo(s)": [2.49, 2.49, 2.87, 2.95], "H3–Mo(s)": [1.9], "H4–Mo(s)": [1.9], "Br5–Mo(s)": [2.7]}, "own_bonds_Å": {"Br1–Si2": 2.69, "Si2–H3": 1.67, "Si2–H4": 1.67, "Si2–Br5": 2.46}, "bader_charge_e": -0.95, "bader_charges_e": {"Br1": -0.5, "Si2": 1.06, "H3": -0.49, "H4": -0.49, "Br5": -0.53}, "work_function_eV": {"clean": 4.84, "with_it": 4.8}, "d_band_centre_of_the_bonded_atoms_when_clean_eV": -0.21, "largest_move_of_a_slab_atom_Å": 0.1, "wavenumbers_cm-1": "64i 44 45 53 87 144 178 229 272 464 478 869 926 1371 1384", "structure_Å": "Br1 0.00 0.00 2.69; Si2 -2.10 1.49 1.90; H3 -1.08 2.82 1.91; H4 -3.01 0.08 1.92; Br5 -3.97 2.82 2.79; Mo(s) -0.21 0.15 0.07; Mo(s) -2.99 0.13 0.01; Mo(s) -3.92 2.77 0.09; Mo(s) -1.12 2.78 0.01"}}, "notes": ["Past the top further bonds part, to give 2 Br* + 2 H* + Si*, so the path doesn't end at the equation's products, and any backward rate follows only from detailed balance."], "doubts": ["Some of these results are doubtful; see the notes after them."], "notes_on_the_results": {"doubts": ["On PET-MAD the molecule broke as it landed in 85 of 112 tries, so it probably also has a faster way to split than this one."]}, "run_times": ["a search for a fragment's poses with the learned potential PET-MAD (69 atoms): 376 s on 16 vCPUs (Intel Xeon).", "a search for a step's saddles with the learned potential PET-MAD, 2 runs (69 atoms): 440 to 1,045 s each on 16 vCPUs (AMD EPYC, Intel Xeon).", "rev-vdW-DF2 search for a saddle and its ends in our DFT code, with the learned potential PET-MAD choosing the steps, 3 runs (69 atoms): 528 to 1,219 s each on 16 vCPUs (AMD EPYC).", "rev-vdW-DF2 relaxation of a slab in our DFT code (64 atoms): 29 s on 16 vCPUs (AMD EPYC).", "rev-vdW-DF2 single point on a slab in our DFT code, with a search for lower electronic states, 3 runs (64 to 69 atoms): 20 to 281 s each on 16 vCPUs (AMD EPYC).", "r²SCAN+rVV10 single point on a slab in our DFT code, with a search for lower electronic states, 2 runs (64 to 69 atoms): 166 to 197 s each on 16 vCPUs (AMD EPYC).", "optB88-vdW single point on a slab in our DFT code, with a search for lower electronic states, 2 runs (64 to 69 atoms): 41 to 83 s each on 16 vCPUs (AMD EPYC, Intel Xeon).", "RPBE single point on a slab in our DFT code, with a search for lower electronic states, 2 runs (64 to 69 atoms): 45 to 96 s each on 16 vCPUs (AMD EPYC, Intel Xeon).", "searches for saddles and their ends with a learned potential, and not DFT (69 atoms): 26 s on one shared H100.", "rev-vdW-DF2 relaxation of a held top in our DFT code, with the learned potential PET-MAD choosing the steps (69 atoms): 96 s on 16 vCPUs (Intel Xeon).", "rev-vdW-DF2 force constants of an adsorbate by finite differences in our DFT code (69 atoms): 365 s on 16 vCPUs (AMD EPYC)."]}